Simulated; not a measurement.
{"material": "amorphous Zn₃₅In₂₇Sn₂₄Al₁₄ oxide", "family": "amorphous oxide semiconductors", "design": {"base": "Zn", "second": "Sn", "second_percent": 24, "third": "Al", "third_percent": 14, "fourth": "In", "fourth_percent": 27}, "nominal_atomic_percent": {"Al": 5.73, "In": 11.04, "O": 59.1, "Sn": 9.82, "Zn": 14.31}, "method": "One cell of this glass, which learned potentials quenched from the melt and DFT then relaxed. One cell's values scatter about the glass's. Springs kept the hot anions from pairing. So fast a quench leaves more disorder than a real glass has, and the composition may really crystallise or unmix. VASP then calculated the cells in r²SCAN+rVV10 at one k-point, without spin. A cell counts as relaxed if no force is over 0.15 eV/Å. A learned potential proposes how the ions follow a strain or a field, and directions in which it slides are pinned. That can leave one cell's modulus a fifth too high. The moduli are Voigt's averages, an upper bound. Neighbours are counted within 1.32 times the cation's usual distance to its three nearest anions, and their means are over the cations. The mean bond length averages each kind of bond's median. The formation energy is from the elements' crystals and molecules, whose runs had their own cutoff and k-meshes, with no correction. The electrons' responses are plain r²SCAN's. The spectrum is of independent electrons on a finer mesh, with the empty bands raised by HSE06's shift. Tauc's line is fitted where α is 30,000 to 200,000 per cm, and no gap is given where it ends well below the cells' lowest transitions. The index is at 633 nm, from ε∞ in a finite field, with that spectrum's dispersion.", "check_against_measurements": {"summary": "Against measurements on dense films and bulk glasses of oxides and oxynitrides, this method's mean error, and its root-mean-square error in a change, were: density 1% low and 5% (45 cases); Young's modulus 18% low and 21% (29 cases); index 1% high and 3% (34 cases); dielectric constant κ 3% low and 37% (76 cases); Tauc gap 13% low and 23% (31 cases, and 1 with no value). Over amorphous materials of all sorts, they were 1% high and 2% for 50 bond lengths, and 1% high and 13% for 53 coordination numbers. No formation energy or thermal conductivity was compared.", "properties": {"density": {"bar": "met", "least_change_taken_as_resolved": "12%"}, "Young's modulus": {"bar": "missed, with an error in a change of 21% (23% among films), against a bar of 11% and 64% for predicting no change", "least_change_taken_as_resolved": "26%"}, "refractive index": {"bar": "missed, with an error in a change of 4.1% among films, against a bar of 3.5% and 19% for predicting no change", "least_change_taken_as_resolved": "7%"}, "dielectric constant κ": {"bar": "missed, with an error in a change of 37% (45% among films), against a bar of 15% and 90% for predicting no change", "least_change_taken_as_resolved": "57%"}, "mean bond length": {"bar": "missed, with an error in a change of 2.7% among films, against a bar of 2% and 22% for predicting no change", "least_change_taken_as_resolved": "4%"}, "mean coordination number": {"bar": "missed, with an error in a change of 13% (15% among films), against a bar of 10% and 69% for predicting no change", "least_change_taken_as_resolved": "17%"}}}, "atoms_in_the_cell": {"Al": 6, "In": 12, "O": 59, "Sn": 9, "Zn": 14}, "density_g_per_cm3": 5.824, "youngs_modulus_gpa": 107.98, "mean_coordination": 4.878, "mean_bond_length_angstrom": 2.023, "formation_energy_ev_per_atom": -1.922, "bulk_modulus_gpa": 97.105, "shear_modulus_gpa": 41.067, "failures": [], "structure_from_the_learned_potential": {"cubic_cell_side_angstrom": 10.874, "positions_angstrom": {"Al": [[6.487, 7.001, 4.148], [4.118, 8.825, 5.169], [9.368, 9.209, 0.442], [2.088, 2.077, 8.091], [1.033, 5.191, 3.011], [0.762, 7.253, 10.839]], "In": [[2.274, 9.76, 7.597], [6.032, 4.248, 5.168], [7.533, 6.371, 1.477], [8.66, 1.806, 5.133], [6.074, 2.069, 2.509], [5.059, 0.909, 6.213], [1.075, 0.186, 10.742], [2.117, 5.476, 8.771], [4.107, 5.328, 2.088], [2.507, 2.563, 1.342], [10.686, 4.053, 0.454], [6.446, 9.437, 1.405]], "O": [[5.311, 5.648, 3.757], [5.823, 5.259, 0.756], [6.361, 7.764, 2.509], [3.731, 10.2, 6.204], [4.306, 3.187, 2.302], [1.852, 9.205, 0.799], [0.461, 8.984, 3.535], [6.745, 6.152, 5.779], [0.556, 3.156, 8.013], [0.625, 6.877, 1.716], [3.588, 7.469, 6.139], [9.734, 0.934, 3.641], [5.78, 1.723, 0.04], [10.469, 8.432, 10.192], [2.017, 4.566, 1.509], [5.524, 7.932, 10.471], [5.82, 8.556, 4.929], [8.407, 1.304, 9.395], [3.34, 9.181, 3.636], [10.194, 10.654, 1.032], [9.636, 6.64, 7.5], [3.547, 7.265, 1.477], [9.417, 1.222, 6.965], [6.069, 2.714, 6.741], [8.422, 9.212, 7.872], [2.107, 2.117, 6.244], [6.339, 4.019, 9.154], [9.708, 3.649, 5.453], [10.826, 6.235, 4.392], [1.601, 3.843, 4.208], [4.156, 4.38, 6.124], [1.315, 0.505, 8.618], [7.072, 0.1, 2.724], [6.602, 7.213, 8.159], [2.087, 1.026, 2.846], [0.779, 8.531, 7.098], [4.607, 1.241, 4.125], [7.994, 6.329, 10.352], [4.0, 1.559, 8.095], [0.593, 2.194, 0.388], [7.779, 9.615, 10.732], [8.499, 8.397, 4.87], [4.568, 10.175, 0.923], [1.516, 5.398, 6.728], [2.88, 3.55, 8.914], [7.104, 0.332, 5.83], [8.961, 8.12, 1.756], [8.138, 6.111, 3.443], [4.389, 5.674, 8.559], [7.333, 3.079, 4.026], [2.97, 1.163, 10.779], [0.293, 5.663, 10.031], [6.056, 10.678, 8.502], [3.598, 9.724, 9.225], [2.249, 7.284, 9.816], [2.457, 6.241, 3.582], [9.128, 3.804, 9.847], [10.332, 4.49, 2.398], [7.923, 2.594, 1.387]], "Sn": [[7.895, 0.224, 7.75], [6.042, 6.036, 9.759], [0.731, 3.622, 6.019], [2.049, 8.029, 2.643], [4.606, 0.526, 9.837], [3.613, 8.483, 10.798], [4.683, 3.638, 7.96], [7.407, 2.766, 10.347], [9.748, 7.654, 3.51]], "Zn": [[8.919, 1.011, 1.905], [8.039, 7.406, 6.667], [9.329, 5.647, 9.089], [0.441, 0.025, 3.175], [9.034, 4.422, 3.795], [3.74, 10.831, 2.716], [10.157, 8.481, 8.275], [3.032, 5.762, 5.348], [7.246, 9.84, 4.41], [2.846, 2.241, 4.348], [0.298, 6.869, 6.218], [5.172, 6.805, 6.944], [9.882, 2.309, 8.575], [6.815, 8.871, 9.18]]}}, "structure_relaxed_by_dft": {"cubic_cell_side_angstrom": 10.84, "positions_angstrom": {"Al": [[6.434, 6.952, 4.123], [4.119, 8.797, 5.143], [9.325, 9.203, 0.441], [2.083, 2.053, 8.089], [1.001, 5.17, 3.004], [0.772, 7.287, 10.8]], "In": [[2.29, 9.689, 7.562], [6.016, 4.213, 5.172], [7.516, 6.303, 1.484], [8.65, 1.798, 5.146], [6.048, 2.063, 2.517], [5.066, 0.901, 6.206], [1.047, 0.163, 10.69], [2.093, 5.447, 8.753], [4.082, 5.287, 2.075], [2.477, 2.542, 1.308], [10.673, 4.068, 0.441], [6.438, 9.385, 1.406]], "O": [[5.278, 5.591, 3.746], [5.809, 5.197, 0.745], [6.304, 7.696, 2.481], [3.736, 10.171, 6.171], [4.267, 3.161, 2.288], [1.833, 9.138, 0.775], [0.478, 8.953, 3.529], [6.702, 6.125, 5.761], [0.576, 3.159, 8.016], [0.602, 6.864, 1.707], [3.558, 7.456, 6.12], [9.728, 0.976, 3.637], [5.75, 1.742, 0.05], [10.444, 8.468, 10.146], [1.968, 4.539, 1.483], [5.521, 7.894, 10.452], [5.822, 8.514, 4.913], [8.367, 1.315, 9.393], [3.36, 9.14, 3.6], [10.174, 10.618, 1.072], [9.605, 6.625, 7.46], [3.518, 7.204, 1.44], [9.428, 1.219, 6.975], [6.076, 2.698, 6.749], [8.387, 9.188, 7.836], [2.102, 2.107, 6.232], [6.323, 4.012, 9.118], [9.657, 3.653, 5.477], [10.796, 6.204, 4.361], [1.569, 3.82, 4.19], [4.129, 4.326, 6.11], [1.317, 0.469, 8.584], [7.056, 0.097, 2.716], [6.587, 7.183, 8.13], [2.086, 1.024, 2.819], [0.762, 8.527, 7.027], [4.615, 1.242, 4.116], [7.973, 6.326, 10.328], [3.981, 1.55, 8.073], [0.567, 2.185, 0.314], [7.748, 9.627, 10.685], [8.537, 8.409, 4.876], [4.559, 10.134, 0.913], [1.514, 5.38, 6.709], [2.876, 3.528, 8.946], [7.106, 0.336, 5.818], [8.904, 8.108, 1.746], [8.098, 6.107, 3.46], [4.366, 5.659, 8.536], [7.317, 3.063, 4.027], [2.944, 1.133, 10.73], [0.291, 5.692, 9.998], [6.038, 10.66, 8.461], [3.625, 9.677, 9.173], [2.241, 7.291, 9.739], [2.446, 6.204, 3.559], [9.097, 3.818, 9.826], [10.255, 4.502, 2.375], [7.885, 2.614, 1.412]], "Sn": [[7.888, 0.238, 7.742], [6.028, 6.014, 9.727], [0.722, 3.605, 6.016], [2.05, 7.992, 2.631], [4.603, 0.521, 9.814], [3.611, 8.446, 10.748], [4.66, 3.616, 7.955], [7.38, 2.788, 10.339], [9.727, 7.635, 3.486]], "Zn": [[8.891, 1.029, 1.909], [8.007, 7.389, 6.622], [9.3, 5.648, 9.05], [0.441, 0.022, 3.153], [8.99, 4.401, 3.8], [3.743, 10.808, 2.705], [10.121, 8.466, 8.226], [3.022, 5.728, 5.328], [7.253, 9.81, 4.402], [2.842, 2.239, 4.33], [0.299, 6.853, 6.182], [5.14, 6.791, 6.934], [9.867, 2.311, 8.6], [6.794, 8.84, 9.143]]}}, "run_times": ["melt and quench on the learned potential PET-MAD-S 1.6 (with VASP's single points, to correct its pressure), 6 runs (98 to 100 atoms): 3,680 to 5,804 s each on 16 vCPUs (AMD EPYC).", "r²SCAN+rVV10 relaxation in VASP, 6 runs (98 to 100 atoms): 1,024 to 4,036 s each on 16 vCPUs (AMD EPYC, Intel Xeon).", "r²SCAN response to a field in VASP, 4 runs (98 to 100 atoms): 2,090 to 3,215 s each on 16 vCPUs (AMD EPYC).", "r²SCAN+rVV10 force constants in VASP, 4 runs (98 to 100 atoms): 2,182 to 2,445 s each on 16 vCPUs (AMD EPYC).", "r²SCAN+rVV10 elastic constants in VASP, 6 runs (98 to 100 atoms): 1,992 to 3,168 s each on 16 vCPUs (AMD EPYC, Intel Xeon).", "HSE06 levels in VASP, 4 runs (98 to 100 atoms): 243 to 390 s each on 16 vCPUs (AMD EPYC, Intel Xeon).", "r²SCAN optical spectrum in VASP, 4 runs (98 to 100 atoms): 1,361 to 1,947 s each on 16 vCPUs (AMD EPYC, Intel Xeon)."]}